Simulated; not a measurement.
{"formula": "Mg3CoBr8", "space_group": "R-3m", "property": "magnetic ground state among collinear orders", "method": {"name": "r²SCAN+U+rVV10 (U = 2.3 eV on Co)", "program": "dft", "known_error": "On oxides and halides with a U in our tests, it told rightly whether a magnet has a net moment or is an antiferromagnet in 158 of 184, missed measured ordered moments by 0.3 μB on average, and gave an order to 10 of 11 that really have none. Its competing phases and elements may have used any of our builds. Put on one zero, their energies agreed within 0.13 meV per atom in nine of ten, but about one magnetic run in fifty ended in another state."}, "notes": ["The moments are spins alone, and a site's is that within a sphere whose radius is about 0.4 of its atom's shortest bond.", "A label such as Br2 counts that element's sites, in the structure's order.", "In our tests on five chlorides and bromides, the gap in r²SCAN with a U was up to 1.5 eV too narrow."], "caution": "Some of these results are doubtful; see the notes after them.", "structure": {"cell": {"a": 7.612, "c": 18.736}, "sites": [["Mg", "9d", 0.5, 0, 0.5], ["Co", "3b", 0, 0, 0.5], ["Br", "6c", 0, 0, 0.2468], ["Br", "18h", 0.1641, 0.8359, 0.5789]], "relaxed_in": "r²SCAN+U+rVV10 (U = 2.3 eV on Co)", "starting_structure": "a calculated one from the Alexandria database"}, "values": {"magnetic_order": "antiferromagnetic", "kind_of_order_is_decided_in_this_method": true, "net_moment_μB_per_formula_unit": 0.0, "site_moments_μB": {"Co": [2.68, -2.68], "Br2": [0.03, -0.03]}, "list_of_orders": [{"order": "the ground state's order (spins opposed in 2/3 of the Co–Co pairs at 7.61 Å and 2/3 at 7.64 Å)", "energy_meV_per_magnetic_atom": -2.6}, {"order": "spins opposed in 2/3 of the Co–Co pairs at 7.61 Å and 1/3 at 7.64 Å", "energy_meV_per_magnetic_atom": -2.2}, {"order": "spins opposed in none of the Co–Co pairs at 7.61 Å and all at 7.64 Å", "energy_meV_per_magnetic_atom": -1.4}, {"order": "parallel spins", "energy_meV_per_magnetic_atom": 0}]}, "ground_state": {"method": "r²SCAN+U+rVV10", "program": "dft", "energy_above_hull_meV_per_atom": 3}, "notes_on_the_results": {"notes": ["By their coarse meshes of k-points, the list's energies can be several meV off.", "The crystal's relaxation began in space group C2/m with 12 atoms in the primitive cell, and ended within 0.03 Å of the higher symmetry of space group R-3m.", "Spins are opposed in 2/3 of the Co–Co pairs at 7.61 Å and in 2/3 at 7.64 Å. The spins form alternating (1 −1 2) layers, 5.4 Å apart. With its spins parallel, the net moment is 3.00 μB per formula unit, which counts the spin outside the spheres too.", "This is the lowest state found from nine collinear starts. The list's distances and energies, per Co, are from rougher runs with fewer k-points, on the structure relaxed from parallel spins. With the two compared states relaxed and with the full k-points, this state lies 2.6 meV per Co below parallel spins. The list leaves out the state without moments, which lies at +2348.", "The electrons with a U may settle in several states, and this is the lowest that a search found in this cell."]}}